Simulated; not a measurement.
{"formula": "ZrTaO4", "space_group": "P2_1/c", "property": "orbital make-up of the electronic states", "method": {"name": "r²SCAN, with Löwdin's projections of the states", "program": "our DFT code", "known_error": "In our tests on 61 crystals, our DFT code and VASP agreed within 0.05 eV on a centre and 1 point on a share nine times in ten, but another choice of orbitals often changes a share by 10 to 60% of itself, and typically moves a centre by 0.1 eV, or by 0.3 for an early metal's d and 0.7 for a metal's p."}, "notes": ["Our DFT code projects the states on free atoms' orbitals, made orthogonal by Löwdin's method, and our own script averages over energy, so counts and shares are approximate.", "A shell's centre is the mean energy of the middle 80% of its filled states, over all its element's atoms, and its marks are the means around their 10% and 90% points. Its count includes its share of the bonds, so a formally empty shell has one too.", "What a shell has below the lowest energy that is counted, as in the 2s bands of N, O and F, is left out, so its count can be short.", "Energies are from the Fermi level, and states are counted down to −12 eV. A shell may have gaps between its marks, so its centre is a mean and needn't be a level. Weight in a distant band can pull a mark far out, and the centre too.", "Densities of states are of both spins, and are converged to about 5%, except beside narrow peaks and in dips. Those at the Fermi level are averaged over about 0.1 eV, so beside a steep edge they take in its tail.", "The rest of the states lies in shells that aren't named, such as most elements' outer s, or in no orbital, as between the atoms. Most metals' empty p shells aren't projected on, so their neighbours' counts and shares take in part of that weight.", "These states are calculated without spin–orbit coupling, which would split Ta 5d.", "The remaining notes are on the crystal's structure and ground state.", "Without a U, r²SCAN can turn an insulating oxide or halide with moments into a metal.", "r²SCAN can give a metal moments that are too large, or that the real one lacks, and can choose the wrong order."], "caution": "The crystal's structure or ground state is in some doubt; see the notes after the results.", "values": {"filled_shells": {"Zr 4d": {"electrons_per_atom": 1.8, "centre_eV": -6.65, "lower_mark_eV": -8.7, "upper_mark_eV": -0.5}, "Ta 5d": {"electrons_per_atom": 2.5, "centre_eV": -6.47, "lower_mark_eV": -8.9, "upper_mark_eV": -0.2}, "O 2p": {"electrons_per_atom": 4.9, "centre_eV": -6.63, "lower_mark_eV": -8.6, "upper_mark_eV": -5.0}}, "states_at_the_fermi_level_per_eV_per_atom": 0.49, "mean_states_per_eV_per_atom_in_ranges_from_the_fermi_level": {"−1.5 to 0 eV": 0.11, "−0.3 to 0 eV": 0.38, "0 to 0.3 eV": 0.57, "0 to 1.5 eV": 0.66}, "shares_at_the_fermi_level_percent": {"Ta 5d": 54, "Zr 4d": 31, "O 2p": 11, "the rest": 4}, "states_at_the_fermi_level_per_eV_per_atom_of_its_element": {"Zr 4d": 0.92, "Ta 5d": 1.57, "O 2p": 0.084}}, "structure": {"cell": {"a": 5.774, "b": 4.85, "c": 5.79, "beta": 114.03}, "sites": [["Zr", "2a", 0, 0, 0], ["Ta", "2d", 0.5, 0, 0.5], ["O", "4e", 0.1616, 0.1907, 0.3621], ["O", "4e", 0.3631, 0.7092, 0.6654]], "relaxed_in": "r²SCAN", "starting_structure": "a calculated one from the Alexandria database"}, "ground_state": {"method": "r²SCAN", "program": "our DFT code", "energy_above_hull_meV_per_atom": 117, "magnetic_order": "ferromagnetic", "kind_of_order_is_decided_in_this_method": false}, "notes_on_the_results": {"notes": ["Within 1.5 eV of the Fermi level the density of states, per eV and atom and averaged over about 0.1 eV, is highest (0.85) at +1.25 eV. Unaveraged, it is under 0.002, as in a gap or a very light band, from about −4.18 to −0.83 eV.", "The remaining notes are on the crystal's structure and ground state.", "The magnetic order is undecided, since the lowest states are too close to rank with confidence."]}, "run_times": {"this_property": ["Our DFT code, r²SCAN single point with density of states (12 atoms, 392 k-points, 2,366-point k-mesh for the density of states, spin-polarised): 71 s on 16 vCPUs (AMD EPYC)."]}}